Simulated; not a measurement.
{"formula": "Fe3O4", "space_group": "Fd-3m", "property": "a calculation that gave no result", "of": "the optical frequencies, with the atoms that move in each", "method": {"name": "lattice dynamics at Γ, starting from the crystal as relaxed in MS2", "program": "VASP 6.6.1", "in_general": "The harmonic frequencies at the zone centre of the primitive cell are calculated in the ground state's own method and magnetic order, for a metal or an insulator. They leave out the longitudinal shift, anharmonicity and the rest of the zone, so they can't show that a crystal is stable. Against 15 or more crystals' measurements, r²SCAN's and HSE06's highest frequency was typically 2 or 3% off, more if soft. Our DFT code gives the force constants, or VASP the forces on displaced atoms, from which our own scripts take them. The scripts impose the crystal's symmetry and the acoustic sum rule, and find the modes."}, "notes": ["Its times may leave out other runs that it had begun."], "structure": {"origin_choice": 2, "cell": {"a": 8.347}, "sites": [["Fe", "8a", 0.125, 0.125, 0.125], ["Fe", "16d", 0.5, 0.5, 0.5], ["O", "32e", 0.2546, 0.2546, 0.2546]], "relaxed_in": "MS2", "starting_structure": "a measured one from the Crystallography Open Database"}, "notes_on_the_results": {"notes": ["It was stopped before it finished."]}, "run_times": {"this_calculation": ["VASP, MS2 forces in one displaced cell for Γ phonons, 2 runs (14 atoms, 9×9×9 k-mesh, spin-polarised): 99 min to 2.0 h each on 16 vCPUs (AMD EPYC).", "VASP, MS2 forces in one displaced cell for Γ phonons, unfinished (14 atoms, 9×9×9 k-mesh, spin-polarised): 4.0 h on 16 vCPUs (AMD EPYC).", "Together these used 122 vCPU-hours."]}}